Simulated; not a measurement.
{"formula": "ScCr6P4", "space_group": "P-6m2", "property": "orbital make-up of the electronic states", "method": {"name": "r²SCAN, with Löwdin's projections of the states", "program": "our DFT code", "known_error": "In our tests on 61 crystals, our DFT code and VASP agreed within 0.05 eV on a centre and 1 point on a share nine times in ten, but another choice of orbitals often changes a share by 10 to 60% of itself, and typically moves a centre by 0.1 eV, or by 0.3 for an early metal's d and 0.7 for a metal's p."}, "notes": ["Our DFT code projects the states on free atoms' orbitals, made orthogonal by Löwdin's method, and our own script averages over energy, so counts and shares are approximate.", "A shell's centre is the mean energy of the middle 80% of its filled states, over all its element's atoms, and its marks are the means around their 10% and 90% points. Its count includes its share of the bonds, so a formally empty shell has one too.", "Energies are from the Fermi level, and states are counted down to −17 eV. A shell may have gaps between its marks, so its centre is a mean and needn't be a level. Weight in a distant band can pull a mark far out, and the centre too.", "Densities of states are of both spins, and are converged to about 5%, except beside narrow peaks and in dips. Those at the Fermi level are averaged over about 0.1 eV, so beside a steep edge they take in its tail.", "The rest of the states lies in shells that aren't named, such as most elements' outer s, or in no orbital, as between the atoms. Most metals' empty p shells aren't projected on, so their neighbours' counts and shares take in part of that weight.", "The d shell of Sc is wide enough to take in part of the neighbours' states, so its weight in the filled states and at the Fermi level can be too high.", "The remaining notes are on the crystal's structure and ground state.", "r²SCAN puts the magnetic metals Cr, Fe and Co too low in energy beside many of their compounds, so one that has been made can seem unstable, most of all where that element is among its competing phases.", "r²SCAN can give a metal moments that are too large, or that the real one lacks, and can choose the wrong order.", "r²SCAN's large moments on Cr made several metals' volumes over 5% too large in our tests."], "caution": "The crystal's structure or ground state is in some doubt; see the notes after the results.", "values": {"filled_shells": {"Sc 3d": {"electrons_per_atom": 1.9, "centre_eV": -3.05, "lower_mark_eV": -8.0, "upper_mark_eV": -0.5}, "Cr 3d": {"electrons_per_atom": 5.1, "centre_eV": -2.44, "lower_mark_eV": -5.5, "upper_mark_eV": -0.7}, "P 3p": {"electrons_per_atom": 3.9, "centre_eV": -4.64, "lower_mark_eV": -6.6, "upper_mark_eV": -2.0}}, "states_at_the_fermi_level_per_eV_per_atom": 0.32, "mean_states_per_eV_per_atom_in_ranges_from_the_fermi_level": {"−1.5 to 0 eV": 0.64, "−0.3 to 0 eV": 0.47, "0 to 0.3 eV": 0.49, "0 to 1.5 eV": 0.82}, "shares_at_the_fermi_level_percent": {"Cr 3d": 70, "Sc 3d": 11, "P 3p": 10, "the rest": 9}, "states_at_the_fermi_level_per_eV_per_atom_of_its_element": {"Sc 3d": 0.4, "Cr 3d": 0.4, "P 3p": 0.086}}, "structure": {"cell": {"a": 7.053, "c": 3.536}, "sites": [["Sc", "1a", 0, 0, 0], ["Cr", "3j", 0.5388, 0.4612, 0], ["Cr", "3k", 0.2061, 0.7939, 0.5], ["P", "1c", "1/3", "2/3", 0], ["P", "3k", 0.8251, 0.1749, 0.5]], "relaxed_in": "r²SCAN", "starting_structure": "a guess, made by putting other elements into a structure that a learned potential had relaxed, and scaling its cell"}, "ground_state": {"method": "r²SCAN", "program": "our DFT code", "energy_above_hull_meV_per_atom": 21, "magnetic_order": "antiferromagnetic"}, "notes_on_the_results": {"notes": ["Within 1.5 eV of the Fermi level the density of states, per eV and atom and averaged over about 0.1 eV, is highest (1.13) at +0.75 eV. Within 1.5 eV of the Fermi level it is lowest (0.32) at the Fermi level.", "The remaining notes are on the crystal's structure and ground state.", "A non-collinear magnetic order, of which none was calculated, is likely to be lower.", "In its magnetic order, a distortion strains the crystal by up to 0.4% and shifts atoms by up to 0.08 Å, which is averaged out in the structure that is given."]}, "run_times": {"this_property": ["Our DFT code, r²SCAN single point with density of states (22 atoms, 150 k-points, 1,140-point k-mesh for the density of states, spin-polarised): 2.7 min on 16 vCPUs (AMD EPYC)."]}}